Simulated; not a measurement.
{"formula": "Ca2FeO3Br", "space_group": "P4/nmm", "property": "dielectric response", "method": {"name": "r²SCAN+U+rVV10 (U = 2.5 eV on Fe) finite displacements for the vibrations and the Born charges, by forces and Berry phases, and HSE06 perturbation theory for the electronic permittivity, at 0 K, in its magnetic order and averaged over that order's domains", "program": "dft", "known_error": "In our tests of this method on magnetic insulators in which HSE06 gave a value, most of them with a U, the electronic permittivity was typically 5% from the measured one (12 crystals, whose mean errors reached 10%), and the static one typically 7% (15, many measured at room temperature, whose mean errors reached 21%), but no tested crystal was made of layers or chains."}, "notes": ["Perturbation theory here doesn't take r²SCAN with spin, so the electronic permittivity is HSE06's, on the same structure.", "The indices and the reflectance, at normal incidence, hold well below the gap and above the vibrations, and the polarisability is by Clausius and Mossotti's relation. A single permittivity is a mean over directions, and the single index and the reflectance follow from the mean electronic permittivity. The principal indices are listed lowest first, and the birefringence is their spread.", "Tensors have x along a and y in the plane of a and b, and a Born tensor is that of the atom at its site's listed position, with a row for each direction of the field. An element's sites are numbered in the structure's order.", "The listed frequencies are harmonic, at Γ and transverse, with each degenerate set given once. Stability away from Γ wasn't calculated.", "The remaining notes are on the crystal's structure and ground state.", "In our tests on oxides, the gap in r²SCAN with a U missed measured ones by 0.5 eV on average, and was about as often too wide as too narrow.", "r²SCAN+U+rVV10 can choose the wrong magnetic order, or give one to a crystal that really has none."], "caution": "Some of these results are doubtful; see the notes after them.", "structure": {"origin_choice": 2, "cell": {"a": 3.828, "c": 14.702}, "sites": [["Ca", "2c", 0.25, 0.25, 0.0873], ["Ca", "2c", 0.25, 0.25, 0.314], ["Fe", "2c", 0.25, 0.25, 0.8081], ["O", "2c", 0.25, 0.25, 0.9366], ["O", "4f", 0.75, 0.25, 0.2146], ["Br", "2c", 0.25, 0.25, 0.5926]], "relaxed_in": "r²SCAN+U+rVV10 (U = 2.5 eV on Fe)", "starting_structure": "a calculated one from the Materials Cloud three-dimensional crystals database, as copied in the data set Massive Atomic Diversity"}, "values": {"static_permittivity": null, "electronic_permittivity": 4.01, "ionic_permittivity": null, "refractive_index": 2.0, "principal_refractive_indices": [1.95, 2.027, 2.027], "birefringence": 0.077, "reflectance_below_the_gap": 0.111, "electronic_polarisability_Å3_per_formula_unit": 12.9, "static_permittivity_tensor": null, "electronic_permittivity_tensor": [[4.11, 0, 0], [0, 4.11, 0], [0, 0, 3.8]], "born_charges_e": [{"site": "Ca1", "mean": 2.36, "tensor": [[2.29, 0, 0], [0, 2.29, 0], [0, 0, 2.48]]}, {"site": "Ca2", "mean": 2.43, "tensor": [[2.48, 0, 0], [0, 2.48, 0], [0, 0, 2.34]]}, {"site": "Fe", "mean": 3.48, "tensor": [[3.89, 0, 0], [0, 3.89, 0], [0, 0, 2.66]]}, {"site": "O1", "mean": -2.14, "tensor": [[-1.76, 0, 0], [0, -1.76, 0], [0, 0, -2.9]]}, {"site": "O2", "mean": -2.45, "tensor": [[-2.07, 0, 0], [0, -3.61, 0], [0, 0, -1.67]]}, {"site": "Br", "mean": -1.23}], "infrared_active_frequencies_cm-1": [38, 91, 109, 165, 229, 243, 265, 315, 409, 631, 703], "permittivity_that_each_adds": null, "other_optical_frequencies_cm-1": [53, 76, 93, 119, 168, 199, 232, 238, 239, 253, 307, 316, 471, 631, 686], "highest_polar_longitudinal_frequency_cm-1": 759}, "ground_state": {"method": "r²SCAN+U+rVV10", "program": "dft", "energy_above_hull_meV_per_atom": 0, "magnetic_order": "antiferromagnetic"}, "notes_on_the_results": {"notes": ["The static permittivity is too unsure to count as a result. It rests on a polar vibration so soft, at 38 cm⁻¹, that a small error in the forces would change it by more than a fifth. As calculated, the static permittivity would be 120 in the plane of a and b and 9.30 along c, with a mean of 83.0. The polar vibrations' mean frequency, weighted by what each adds and taken over inverse squares, is only roughly 39 cm⁻¹.", "The lowest optical vibration's kinetic energy is 61% Ca and 36% O, and the highest one's 87% O.", "The structure's symmetry forbids piezoelectricity.", "For comparison, the crystal was relaxed again and calculated wholly in PBEsol, with a U of 3.5 eV on Fe, without dispersion forces. Its volume there is 0.3% larger. Its gap on the k-mesh is then 2.17 eV. That gives a mean electronic permittivity of 4.88 and no firm static one, with the lowest vibration at 44i cm⁻¹. That relaxation, and any run in PBEsol with phonons or Berry phases, count in this record's times, but not in its values."]}, "run_times": {"this_property": ["r²SCAN+U+rVV10 finite-difference Γ-point phonons with their ground state (28 atoms, 32 k-points, spin-polarised): 3.4 min on 16 vCPUs (AMD EPYC).", "r²SCAN+U+rVV10 single point with Berry-phase polarisation, 19 runs (28 atoms, 72 k-points, spin-polarised): 19 to 52 s each on 16 vCPUs (AMD EPYC), summing to 11 min.", "HSE06 single point (28 atoms, 12 k-points, spin-polarised): 33 s on 16 vCPUs (AMD EPYC).", "HSE06 DFPT permittivity and Born charges with their ground state (28 atoms, 12 k-points, further k-points of its own for the field's response, spin-polarised): 6.4 min on 32 vCPUs (AMD EPYC).", "PBEsol+U single point (28 atoms, 36 k-points, spin-polarised): 17 s on 4 vCPUs (AMD EPYC).", "PBEsol+U relaxation, 2 runs (28 atoms, spin-polarised): 18 s (100 k-points, 2 steps) and 21 s (36 k-points, 7 steps) on 16 vCPUs (AMD EPYC).", "PBEsol+U single point with band energies, 2 runs (28 atoms, 100 k-points, spin-polarised): 19 s (bands at 9 k-points) and 34 s (bands at 48 k-points) on 16 vCPUs (AMD EPYC).", "PBEsol+U DFPT Γ-point phonons, permittivity and Born charges with their ground state (28 atoms, 32 k-points, further k-points of its own for the field's response, spin-polarised): 3.4 min on 16 vCPUs (AMD EPYC).", "Together these used 8.8 vCPU-hours."]}}